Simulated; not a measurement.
{"formula": "Rb2TeCl2F4", "space_group": "I4/mmm", "property": "spin–orbit splittings at the band edges", "method": {"name": "r²SCAN with spin–orbit coupling", "program": "dft", "known_error": "In our tests on 11 semiconductors with no atom heavier than tellurium, r²SCAN's split-off energies were typically 5% under the measured ones (in Carrier and Wei, arXiv:cond-mat/0403409), while its gaps are usually too narrow, and its spin splittings have had only one test against measurement (Sakano et al., arXiv:1205.3005)."}, "notes": ["The bands, and so the gap, were made self-consistent with spin–orbit coupling, with no atom moved.", "The crystal has an inversion, which with time reversal keeps every level twofold, so no band's spins are split.", "Coordinates of k are in the reciprocal axes of the conventional cell.", "The remaining notes are on the crystal's structure and ground state.", "The gap of a halide in r²SCAN+rVV10 is typically 25 to 35% too narrow, by our tests.", "With spin–orbit coupling a gap in r²SCAN+rVV10 is usually too narrow, so it needn't be nearer the real one than the gap without."], "structure": {"cell": {"a": 7.095, "c": 9.332}, "sites": [["Rb", "4d", 0, 0.5, 0.25], ["Te", "2a", 0, 0, 0], ["Cl", "4e", 0, 0, 0.2793], ["F", "8i", 0.2897, 0, 0]], "relaxed_in": "r²SCAN+rVV10", "starting_structure": "a calculated one, made by putting other elements into a structure from the Materials Project or the Crystallography Open Database and relaxing it with the learned potential PET-OMat"}, "values": {"r²SCAN_gap_without_the_coupling_eV": 3.25, "r²SCAN_gap_with_the_coupling_eV": 3.14, "valence_top_at": "zone-boundary point k = (0.5, 0.5, 0.5)", "conduction_bottom_at": "zone-boundary point k = (0.5, 0.5, 0.5)", "valence_spin_splitting_meV": 0, "valence_spin_splitting_coefficient_α_eV_Å": 0, "conduction_spin_splitting_meV": 0, "conduction_spin_splitting_coefficient_α_eV_Å": 0}, "ground_state": {"method": "r²SCAN+rVV10", "program": "dft", "energy_above_hull_meV_per_atom": 88, "magnetic_order": "none"}, "notes_on_the_results": {"notes": ["Without the coupling, neither edge is a threefold level that lies clear of the other bands, so no split-off energy is given."]}, "run_times": {"this_property": ["r²SCAN single point, 2 runs (9 atoms): 10 s (75 k-points) and 16 s (192 k-points) on 4 vCPUs (Intel Xeon).", "r²SCAN single point with band energies, 3 runs (9 atoms, 75 k-points): from 10 s (bands at 35 k-points) to 12 s (bands at 19 k-points) on 4 vCPUs (Intel Xeon), summing to 32 s.", "r²SCAN+SOC single point with band energies (9 atoms, 75 k-points, with a search for the band edges over many further k-points): 8 s on 16 vCPUs (Intel Xeon).", "Together these used 6.0 vCPU-minutes."]}}